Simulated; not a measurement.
{"formula": "NaTl2MoF6", "space_group": "Fm-3m", "property": "band gap", "method": {"name": "HSE06, without phonons or spin–orbit coupling", "program": "dft", "known_error": "In our one test on a magnet of a 4d or 5d metal HSE06's gap was about 2 eV wider than the measured one, and in 44 magnetic insulators of 3d metals it missed by 0.7 eV on average."}, "notes": ["Spin–orbit coupling, which is left out, may narrow this gap.", "In our tests on 202 insulators with thallium, it took 0.15 eV off the gap in the median, and up to 1.0.", "Excitations within a partly filled d shell can absorb light far below this gap.", "An atomic sphere holds only a third to three quarters of a 4d or 5d ion's spin.", "The remaining notes are on the crystal's structure and ground state.", "The gap in r²SCAN+U may be too narrow, but a U on Mo or W can also open a gap in a crystal that is really a metal.", "r²SCAN+U can choose the wrong magnetic order, or give one to a crystal that really has none."], "caution": "The crystal's structure or ground state is in some doubt; see the notes after the results.", "structure": {"cell": {"a": 8.615}, "sites": [["Na", "4a", 0, 0, 0], ["Tl", "8c", 0.25, 0.25, 0.25], ["Mo", "4b", 0.5, 0.5, 0.5], ["F", "24e", 0.2605, 0, 0]], "relaxed_in": "r²SCAN+U (U = 2.7 eV on Mo)", "starting_structure": "a measured one from the Crystallography Open Database"}, "values": {"band_gap_eV": 2.97, "gap_type": "direct", "valence_top_at": "X", "conduction_bottom_at": "X", "least_direct_gap_eV": 2.97, "band_gap_with_spin_orbit_eV": null, "sizes_of_the_largest_moments_within_atomic_spheres_μB": {"Mo": 1.73}}, "ground_state": {"method": "r²SCAN+U", "program": "dft", "energy_above_hull_meV_per_atom": 0, "band_gap_eV": 3.02, "band_gap_with_spin_orbit_eV": 2.76, "magnetic_order": "ferromagnetic", "kind_of_order_is_decided_in_this_method": false}, "notes_on_the_results": {"notes": ["Both edges belong to the majority spin.", "HSE06 with spin–orbit coupling isn't set up here for magnets. The change that the coupling makes in r²SCAN+U would leave a gap of 2.71 eV, but what it does to this partly filled shell there needn't hold in HSE06.", "The remaining notes are on the crystal's structure and ground state.", "The magnetic order is undecided, since the lowest states are too close to rank with confidence."]}, "run_times": {"this_property": ["HSE06 single point with band energies (10 atoms, 3×3×3 k-mesh, bands at 3 k-points, spin-polarised): 14 s on 16 vCPUs (AMD EPYC).", "PBEsol+U single point (10 atoms, 16 k-points, spin-polarised): 3 s on 4 vCPUs (AMD EPYC).", "HSE06 single point (10 atoms, 3×3×3 k-mesh, spin-polarised): 12 s on 16 vCPUs (AMD EPYC).", "Together these used 7.1 vCPU-minutes."]}}